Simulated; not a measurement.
{"formula": "Mn7Si3O14", "space_group": "P2_1", "property": "effective masses", "method": {"name": "r²SCAN+U without spin–orbit coupling or phonons, as the bare bands' conductivity masses, averaged over each edge's carriers at 300 K", "program": "The DFT code and BoltzTraP2 26.3.1"}, "notes": ["A carrier's mass is the harmonic mean over directions.", "The distance to the next band is the least at one k-point, among the states within 0.1 eV of the edge.", "The moments are held in their order, which a real crystal may have lost at 300 K. Another order, even of nearly the same energy, can halve or double a heavy mass.", "Values are capped at 50 mₑ. A heavier mass is only rough, and the interpolation's noise can make it far too light.", "These masses can depend strongly on the U, and with the same U two codes differed by a quarter in one of our tests. Real carriers in such a crystal may hop as small polarons, which are left out.", "The remaining notes are on the crystal's structure and ground state.", "In our tests on oxides of divalent Mn or Ni, the gap in r²SCAN with a U was mostly too narrow, by up to 1.8 eV.", "r²SCAN+U can choose the wrong magnetic order, or give one to a crystal that really has none."], "caution": "Some of these results are doubtful; see the notes after them.", "structure": {"cell": {"a": 10.504, "b": 4.86, "c": 11.161, "beta": 105.03}, "sites": [["Mn", "2a", 0.0699, 0.0159, 0.1342], ["Mn", "2a", 0.0811, 0.4518, 0.4273], ["Mn", "2a", 0.1722, 0.4698, 0.6988], ["Mn", "2a", 0.2564, 0.4878, 0.991], ["Mn", "2a", 0.3299, 0.5, 0.2937], ["Mn", "2a", 0.4112, 0.5219, 0.5924], ["Mn", "2a", 0.4246, 0.9541, 0.8444], ["Si", "2a", 0.1134, 0.0528, 0.8435], ["Si", "2a", 0.2685, 0.0671, 0.4343], ["Si", "2a", 0.3833, 0.9121, 0.1399], ["O", "2a", 0.023, 0.1827, 0.7128], ["O", "2a", 0.0591, 0.6516, 0.5617], ["O", "2a", 0.0726, 0.2026, 0.9598], ["O", "2a", 0.1109, 0.7224, 0.8514], ["O", "2a", 0.1636, 0.2159, 0.312], ["O", "2a", 0.2202, 0.2298, 0.5434], ["O", "2a", 0.2375, 0.7787, 0.1393], ["O", "2a", 0.2553, 0.2026, 0.8433], ["O", "2a", 0.2714, 0.7374, 0.4317], ["O", "2a", 0.3208, 0.6837, 0.7189], ["O", "2a", 0.3795, 0.2454, 0.1443], ["O", "2a", 0.4128, 0.2023, 0.4367], ["O", "2a", 0.417, 0.7789, 0.0178], ["O", "2a", 0.4823, 0.7613, 0.2601]], "relaxed_in": "r²SCAN+U (U = 1.7 eV on Mn)", "starting_structure": "a calculated one from the Materials Project"}, "values": {"electron_mass_mₑ": 42, "electron_masses_by_direction_mₑ": {"along b": 14, "across that direction": "over 50"}, "electron_density_of_states_mass_mₑ": 14, "effective_density_of_conduction_states_at_300_K_per_cm3": 1.3e+21, "distance_to_the_next_conduction_band_of_its_spin_eV": 0.0, "hole_mass_mₑ": 46, "hole_masses_by_direction_mₑ": {"along a": 19, "along b": "over 50", "normal to the ab plane": "over 50"}, "hole_density_of_states_mass_mₑ": 12, "effective_density_of_valence_states_at_300_K_per_cm3": 1.1e+21, "distance_to_the_next_valence_band_of_its_spin_eV": 0.0}, "ground_state": {"method": "r²SCAN+U", "program": "dft", "energy_above_hull_meV_per_atom": 52, "magnetic_order": "antiferromagnetic"}, "notes_on_the_results": {"notes": ["Electrons: 14.5 mₑ along b and over 870 across that direction, with a harmonic mean of 42.5. Their density-of-states mass, with all bands and valleys, is 13.6 mₑ. At the edge's own wavevector, the next band of its spin lies 0.12 eV higher. Among the states within 0.1 eV of the edge, that vertical distance falls to zero.", "Holes: 18.9 mₑ along a, 83 along b and 6500 normal to the ab plane, with a harmonic mean of 46.2. Their density-of-states mass, with all bands and valleys, is 12.2 mₑ. At the edge's own wavevector, the next band of its spin lies 0.06 eV lower. Among the states within 0.1 eV of the edge, that vertical distance falls to zero.", "The gap of these bands, 1.02 eV, is well under HSE06's, 2.27, but HSE06 can overstate the gaps of such compounds, so either may be the nearer.", "The magnetic cell is twice as large as the crystal's primitive cell. That folds the bands, so the next band can be the same one, brought from another wavevector."], "on_the_method": {"known_error": "We have no test on magnets or on bands as narrow as its electrons' and holes', whose masses depend strongly on the functional and the U, and whose real carriers often hop as small polarons."}}, "run_times": {"this_property": ["r²SCAN+U single point with band energies, 10 runs (96 atoms, 48 k-points, spin-polarised): from 2.0 min (bands at 1 k-point) to 28 min (bands at 108 k-points) on 16 vCPUs, summing to 2.7 h.", "BoltzTraP2, band interpolation and Boltzmann transport (96 atoms, 26 bands, 114 irreducible k-points): 6 s on 4 vCPUs (AMD EPYC).", "Together these used 44 vCPU-hours."]}}